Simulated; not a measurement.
{"property": "adsorption energy", "adsorbate": "O", "adsorbate_name": "oxygen atom", "adsorbate_formula": "O", "surface": "bare C54-TiSi₂(001)", "series": ["Adsorption of single atoms on bare C54-TiSi₂(001), changing the element", "Adsorption of OHx on bare C54-TiSi₂(001), changing the number of H", "Adsorption of O on bare silicides and aluminides, changing the compound"], "definition": "The energy of the slab with one adsorbate, less those of the relaxed clean slab and the free adsorbate, so that a negative one means binding. It has no zero-point, thermal or spin–orbit term.", "method": "Plane-wave PAW DFT, with a dipole correction and Gaussian smearing of 0.2 eV, extrapolated to none. r²SCAN+rVV10 relaxed the slabs at a cutoff of 570 eV with a shifted 2×2 mesh, and their energies are single points with a Γ-centred 3×3 mesh. rev-vdW-DF2, vdW-DF2, optB88-vdW and RPBE each relaxed the lowest structure and its references again, with no search of its own (so a looser form may be lower in it) and with the slab scaled to its own lattice, at 510 eV (570 for vdW-DF2 and optB88-vdW). The free adsorbate is in a box, at Γ with 0.01 eV of smearing. The DFT code's cutoffs are the middle of a smooth edge, and its single points have its search for lower electronic states. The slab's runs have no spin, and that with the adsorbate was tested for a magnetic state.", "slab": "The slab was cut from the bulk crystal, with 4 atomic layers. The lowest 2 are held at the bulk's places. Its cell has 32 Ti and 64 Si, and one adsorbate on one side, which is 0.64 per nm².", "search": "The learned potential PET-MAD with D3 and another learned potential proposed poses from 128 starts and 8 further moves. DFT took a few steps in 10 trials, and went on to relax 4. The search didn't look for reactions with the surface or for sites beneath it, which may lie lower. Starts were put in contact, so a barrier may lie between the gas and a structure here.", "known_errors": "This sort of face wasn't checked against measurements. On others r²SCAN+rVV10 mostly bound small adsorbates too strongly, with mean errors of 23% for atoms, radicals and CO on bare metals, 31% for other molecules there and 41% on bare conducting compounds. Against the RPA on its own structures, on Cu, Ru, Mo and TiN, r²SCAN+rVV10 bound molecules more strongly by 0.42 eV on average (44%, in 38 cases), and atoms and radicals by 0.45 eV (12%, in 17). rev-vdW-DF2 did so by 21% and 13%. In 70 random cases, two searches that were at least as thorough as this one differed by over 0.05 eV in five (by up to 1.2 eV, or about 50%), and in a sixth only one of them found a minimum with the molecule whole. So a lower structure is missed in a few per cent or more. In 25 cases, 1.3 to 2 times the area moved the energy by 0.02 eV on average (1%), and 0.19 at most. On ten metallic faces two more held layers moved CO's and O's energies by 0.06 eV on average (2%), and by 0.13 at most.", "notes": ["This four-layer slab takes a slight (2×1) distortion, which is calculated and not a measured one.", "The energies here count from a higher, metastable form."], "adsorption_energy_eV": {"r²SCAN+rVV10": -6.91, "rev-vdW-DF2": -7.12, "vdW-DF2": null, "optB88-vdW": -7.21, "RPBE": -6.51}, "why_null": {"vdW-DF2": "The slab doesn't keep its form in that functional, where atoms of the clean one moved by up to 1.1 Å."}, "the_same_from_half_of_O2_eV": {"r²SCAN+rVV10": -4.07, "rev-vdW-DF2": -4.03, "vdW-DF2": null, "optB88-vdW": -4.23, "RPBE": -3.61}, "in_r²SCAN+rVV10": {"geometry": {"about": "A bond here is a distance within 0.4 Å of the sum of two covalent radii, or 0.3 Å with H.", "binding": "It is bonded to 1 Si and 1 Ti of the surface.", "bonds_to_the_surface": {"adsorbate O to surface Ti": {"ang": [1.88], "bond_index_ICOBI": [0.79]}, "adsorbate O to surface Si": {"ang": [1.67], "bond_index_ICOBI": [0.74]}}, "height_of_its_lowest_O_over_the_outermost_Si_and_Ti_ang": 1.17, "largest_move_in_the_slab_but_for_H_ang": {"Si": 0.47}, "shortest_distance_to_its_periodic_images_ang": 12.55}, "parts_of_the_energy_eV": {"straining_the_slab": 0.25, "joining_the_two_in_those_shapes": -7.16}, "rVV10's_term_within_the_whole_eV": -0.07, "bader_charges_e": {"net_on_the_adsorbate's_atoms": -1.47, "at_its_closest_bonds_before_and_after": {"surface Ti": [1.23, 1.45], "surface Si": [-0.66, 0.45]}}, "work_function_clean_and_covered_eV": [3.84, 4.01], "d_band_centre_of_the_clean_site_from_the_fermi_level_eV": {"Ti": 0.96}, "moments_muB": {"free_adsorbate": 2.0, "clean_slab": 0.0, "slab_with_the_adsorbate": 0.0, "of_which_on_the_adsorbate_by_hirshfeld": 0.0}, "vibrations": {"about": "Harmonic and unscaled. The slab is fixed but for atoms bonded to the adsorbate (unless 6.5 or more times as heavy as their partner), so some modes are partly the slab's. The zero-point change is with all of it fixed. The adsorbed list has only modes with over 12% of their kinetic energy on the adsorbate. Modes against the surface are rough, and those under 100 cm⁻¹ aren't listed.", "adsorbed_per_cm": [747], "change_of_zero_point_energy_on_adsorption_eV": 0.08}, "other_relaxed_structures": [{"binding": "It is bonded to 1 Si and 1 Ti of the surface. Within the slab 1 Si–Si and 2 Si–Ti bonds opened and 1 Si–Si bond formed.", "closest_bonds": ["adsorbate O to surface Ti, 1.86 Å", "adsorbate O to surface Si, 1.68 Å"], "energy_from_the_same_zero_eV": -6.86}, {"binding": "It is bonded to 2 Si and 1 Ti of the surface, in a hollow with no atom of the next layer beneath it.", "closest_bonds": ["adsorbate O to surface Ti, 2.24 Å", "adsorbate O to surface Si, 1.78 Å"], "energy_from_the_same_zero_eV": -6.75}, {"binding": "It is bonded to 2 Si and 2 Ti of the surface.", "closest_bonds": ["adsorbate O to surface Si, 1.77 Å", "adsorbate O to surface Si, 1.77 Å"], "energy_from_the_same_zero_eV": -6.66}], "structure": {"about": "In Å, from the slab's nearest atom, with z along the outward normal.", "cell_ang": [[12.547, 0.0, 0.0], [-1.763, 12.492, 0.0], [0.0, 0.0, 23.0]], "adsorbate": ["O 1.26 -0.30 1.05"], "nearest_atoms_of_the_slab": ["Si 0.00 0.00 0.00", "Ti 2.73 -0.65 -0.08", "Si 1.71 2.43 0.17", "Si 0.98 -2.99 -0.23", "Ti 0.54 -1.45 -2.20", "Si 2.32 0.67 -2.22", "Ti -0.84 2.51 -0.16", "Ti -1.67 -2.31 -0.16", "Si 3.53 -3.09 -0.15", "Si 4.53 1.37 -0.11"]}}, "as_the_other_functionals_relaxed_it": {"rev-vdW-DF2": {"lattice_longer_by_percent": 0.6, "bond_from_its_O_to_Ti_ang": 1.88}, "optB88-vdW": {"lattice_longer_by_percent": 1.0, "bond_from_its_O_to_Ti_ang": 1.88}, "RPBE": {"lattice_longer_by_percent": 1.3, "bond_from_its_O_to_Ti_ang": 1.9}}, "orbital_levels_from_the_vacuum_eV": {"about": "An empty level within 1.2 eV of the vacuum is left out.", "r²SCAN+rVV10": {"free_adsorbate": {"highest_filled": -7.89, "lowest_empty": -5.43}}}, "runs_below": "They are those on the slab with its adsorbate, and any that ran out of memory. The references' had like inputs, and are left out with their warnings. The first steps were stopped after six on purpose, which the DFT code can call a failure.", "run_times": ["relaxations with a learned potential, and not DFT (97 atoms): 10 s on one shared H100.", "search for poses with the learned potential PET-MAD-S 1.6.0 and D3 (97 atoms): 663 s on 16 vCPUs (AMD EPYC).", "r²SCAN+rVV10 first steps from several poses in the DFT code, 3 runs (97 atoms): 305 to 600 s each on 8 vCPUs (AMD EPYC).", "r²SCAN+rVV10 relaxation, 2 runs (97 atoms): 86 to 162 s each on 8 vCPUs (AMD EPYC).", "r²SCAN+rVV10 forces at displaced structures, for vibrations, in the DFT code (97 atoms): 1,340 s on 8 vCPUs (AMD EPYC).", "r²SCAN+rVV10 single point (97 atoms): 1,334 s on 16 vCPUs (AMD EPYC).", "r²SCAN+rVV10 single point, 3 runs (97 atoms): 370 to 456 s each on 8 vCPUs (AMD EPYC).", "run in the DFT code that needed more memory: 457 s on 8 vCPUs (AMD EPYC).", "rev-vdW-DF2 relaxation (97 atoms): 193 s on 8 vCPUs (AMD EPYC).", "rev-vdW-DF2 single point (97 atoms): 111 s on 8 vCPUs (AMD EPYC).", "vdW-DF2 relaxation (97 atoms): 363 s on 8 vCPUs (AMD EPYC).", "vdW-DF2 single point (97 atoms): 129 s on 8 vCPUs (AMD EPYC).", "optB88-vdW relaxation (97 atoms): 263 s on 8 vCPUs (AMD EPYC).", "optB88-vdW single point (97 atoms): 135 s on 8 vCPUs (AMD EPYC).", "RPBE relaxation (97 atoms): 209 s on 8 vCPUs (AMD EPYC).", "RPBE single point (97 atoms): 104 s on 8 vCPUs (AMD EPYC)."]}